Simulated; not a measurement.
{"material": "amorphous SiO₂/largely crystalline HfO₂ with an oxide layer of 75% P and 25% Nd", "family": "dipole layers between amorphous silica and largely crystalline hafnia", "design": {"dopant": "P", "codopant": "Nd", "share": 25}, "added_cations_1e14_per_cm2": {"Nd": 1.81, "P": 5.44}, "method": "Learned potentials made this structure. NEP89 quenched the two films, and PET-MAD relaxed them, and then, with every mass set to 25 u, melted the middle of the stack at 5000 K, held it at 3200 K for 4.5 ps, cooled it to 1400 K in 9 ps and then to 100 K, and relaxed it. r²SCAN in our DFT code at 500 eV (PAW, Γ point, dipole correction) then relaxed it for up to 12 steps, towards 0.12 eV/Å. Atoms tagged 0 stayed where the potentials put them, and those tagged 2 moved as one body. The undoped stacks' and crystalline oxides' values were calculated beforehand in our DFT code, with the same PAW files. A threshold shift is the vacuum step of a blank, which is the same stack with a layer of HfO₂, less this stack's. The learned potential is poor for open 4f shells, so it melted La in place of Nd, and only the DFT relaxation tells the two apart. There Nd is trivalent, with its 4f electrons held in the core, so their levels are left out of the gap. In trials with P alone, no chain of bonds joined the silica to the hafnia in 3 of 16 cells. The shift of such a cell is that of two separate faces with the oxide between them, and not of a bonded gate stack.", "check_against_measurements": "This method missed its check: for six elements, differences between mean shifts were 0.32 V off, where 0.25 was allowed and predicting no change gives 0.44. That supports a large change's direction, and not its size. The other quantities are unchecked. No measured shift was compared for Nd. No measured shift was compared for P.", "limits": "There is no silicon channel, gate metal or fixed charge, and the layer was put at the interface by hand. The potentials have no explicit long-range electrostatics. PET-MAD's energies favour large dipoles more than r²SCAN's do, so it probably exaggerates differences between layers. The slab's free faces can set its gap. The melt's height is fixed by an assumed volume for each oxide, which the added thickness mostly repeats.", "note": "This is one small glass. Its step scatters from glass to glass by 0.6 to 1.2 V, depending on the layer, so only the mean of many is a prediction. A state's shares are as our DFT code divides it among the atoms, and another division would give other shares.", "caution": "Some of these results are doubtful; see the notes after them.", "zero_of_the_shifts": "The blank only adds HfO₂ to HfO₂, which should shift nothing, yet its vacuum step lies 0.26 ± 0.05 V from that of the stack with no layer, for an unknown cause. So the zero of these shifts is unsure by about that much, and those from the blank were mostly more negative than the measured ones.", "threshold_shift_of_all_cells_V": {"mean": -0.706, "standard_error": 0.099, "cells": 126, "mean_from_the_stack_with_no_layer": -0.432}, "r2SCAN": {"vacuum_step_hafnia_less_silica_eV": -1.383, "slab_gap_eV": 2.588, "highest_filled_state_shares": {"O": 0.93, "Si": 0.07, "Hf": 0.0, "P": 0.0, "Nd": 0.0}, "lowest_empty_state_shares": {"O": 0.38, "Si": 0.0, "Hf": 0.62, "P": 0.0, "Nd": 0.0}, "threshold_shift_V": -0.244, "largest_force_left_eV_per_angstrom": 0.561, "dopants": {"Nd": {"effective_coordination_number": 4.26, "oxygen_bond_angstrom": 2.329, "share_of_its_oxygens_on_Si": 0.45, "share_of_its_oxygens_on_Hf": 0.27}, "P": {"effective_coordination_number": 3.91, "oxygen_bond_angstrom": 1.54, "share_of_its_oxygens_on_Si": 0.09, "share_of_its_oxygens_on_Hf": 0.7}}, "Si_O_Si_bridges": 43, "oxygens_on_one_Si": 10, "O_O_bonds": 0}, "structure_from_the_learned_potentials": {"cell_angstrom": [10.5, 10.5, 30.0], "elements": "O O O Si O Si Si Si O O O O O O Si O Si Si O O O O O O Si O Si O O Si Si Si O Si O O O Si Si O O O O O O O O Si O O O Si O Si O O O O O O Si O Si O Si O Si O Si O Si O O O O O O O Hf O O O O O O Hf Hf Hf O Hf O Hf O O Hf O O O O O O O O O O Hf O O Hf O O O O Hf O Hf Hf O O O O Hf O Hf O O Hf O O O Hf Hf O O Hf Hf Hf Hf O Hf Hf O O Hf O O O O O O P P O O O O P O O O O O O O P O Nd P Nd P", "tags": "10100011111111100111100011000101010111110011101110101110000000100111000011211211212212221111122212121121122211221111222221211221111121222221222111111111111111111111111111", "positions_angstrom": [[5.839, 10.198, 12.484], [4.009, 0.845, 5.745], [1.239, 1.719, 12.138], [4.506, 9.771, 5.86], [3.148, 3.468, 6.213], [2.521, 4.906, 6.809], [3.441, 4.89, 9.736], [9.082, 2.988, 9.235], [3.456, 0.937, 13.017], [9.832, 5.915, 10.573], [9.284, 2.626, 12.544], [9.377, 9.741, 13.145], [4.766, 5.56, 10.347], [8.18, 7.69, 12.066], [6.642, 2.41, 15.758], [4.399, 2.02, 8.105], [7.486, 9.611, 6.052], [4.197, 1.889, 9.714], [5.578, 1.79, 14.667], [3.081, 0.842, 10.338], [7.872, 10.393, 11.061], [7.993, 0.663, 5.91], [10.472, 0.589, 6.295], [8.596, 8.468, 5.637], [6.275, 0.147, 10.992], [7.32, 6.137, 10.135], [9.773, 7.464, 6.193], [3.448, 8.718, 5.149], [9.188, 4.302, 8.323], [2.405, 0.646, 11.811], [3.411, 1.947, 6.808], [8.372, 6.272, 11.283], [0.634, 7.739, 5.304], [0.183, 2.849, 11.754], [2.069, 1.305, 7.466], [1.783, 9.653, 11.922], [0.902, 7.048, 12.148], [8.8, 9.192, 11.74], [0.74, 5.648, 11.293], [7.942, 3.174, 10.369], [2.666, 6.396, 6.101], [0.243, 10.16, 8.69], [9.692, 8.739, 10.439], [3.6, 3.325, 10.286], [2.043, 5.41, 10.383], [9.349, 5.873, 6.12], [5.675, 9.742, 9.818], [1.87, 8.142, 11.378], [1.531, 8.065, 9.788], [8.902, 1.745, 8.189], [5.563, 1.596, 10.587], [9.834, 4.478, 6.834], [6.131, 4.773, 8.153], [7.984, 3.472, 11.977], [10.464, 2.85, 10.147], [1.863, 9.152, 6.989], [10.144, 7.732, 7.77], [6.03, 9.548, 5.279], [9.42, 3.087, 6.029], [0.948, 4.583, 6.983], [9.185, 1.55, 6.588], [3.348, 5.159, 8.166], [6.011, 5.904, 9.217], [7.209, 9.273, 7.614], [2.166, 7.961, 5.875], [6.634, 3.03, 12.656], [0.1, 8.603, 9.111], [8.217, 5.048, 12.343], [1.078, 0.036, 7.35], [4.611, 9.432, 7.458], [5.838, 8.989, 8.412], [5.655, 7.423, 8.801], [0.723, 4.339, 12.286], [7.722, 5.788, 16.917], [1.654, 4.299, 24.799], [9.159, 3.819, 17.222], [2.747, 6.225, 19.746], [4.093, 0.79, 24.848], [8.527, 7.219, 18.123], [5.757, 4.174, 21.213], [1.689, 2.553, 22.842], [5.538, 10.298, 18.299], [1.652, 0.799, 24.795], [6.905, 7.794, 24.799], [9.804, 8.515, 17.158], [5.53, 4.294, 23.325], [0.282, 4.296, 23.323], [8.198, 6.042, 24.423], [8.856, 2.131, 19.906], [7.136, 2.57, 20.787], [3.608, 9.27, 19.973], [0.975, 6.175, 20.458], [5.528, 5.734, 19.063], [4.095, 4.292, 24.849], [5.53, 0.792, 23.326], [9.343, 0.795, 24.851], [1.231, 7.031, 16.706], [1.691, 9.544, 22.841], [4.144, 8.457, 14.012], [9.346, 4.294, 24.849], [10.126, 5.952, 18.959], [0.557, 4.189, 20.964], [9.662, 2.547, 23.033], [3.058, 0.8, 21.22], [5.768, 3.171, 16.882], [8.196, 9.542, 24.424], [9.666, 9.547, 23.035], [4.413, 2.542, 23.036], [4.27, 7.44, 19.481], [9.507, 5.428, 15.253], [6.94, 6.045, 22.84], [9.664, 6.045, 23.03], [1.294, 8.58, 18.682], [4.566, 0.794, 19.821], [7.913, 7.333, 19.892], [4.943, 3.863, 18.57], [8.195, 2.544, 24.426], [4.415, 9.541, 23.033], [6.941, 9.539, 22.842], [6.905, 4.296, 24.796], [1.654, 7.793, 24.793], [4.856, 10.456, 14.094], [1.691, 6.041, 22.837], [9.623, 3.776, 19.23], [3.576, 2.733, 19.637], [4.415, 6.042, 23.033], [0.279, 0.798, 23.326], [5.886, 0.888, 21.229], [5.402, 7.49, 21.104], [6.011, 2.3, 19.195], [0.967, 5.924, 15.148], [1.868, 2.342, 20.754], [9.346, 7.792, 24.845], [8.082, 4.502, 20.246], [0.282, 7.793, 23.321], [5.533, 7.792, 23.326], [2.946, 6.041, 24.421], [2.945, 2.544, 24.424], [4.095, 7.791, 24.849], [6.737, 5.966, 20.767], [2.946, 9.541, 24.423], [6.938, 2.543, 22.843], [6.902, 0.793, 24.796], [1.724, 9.709, 20.642], [0.997, 2.845, 18.76], [7.778, 1.293, 15.965], [2.003, 0.656, 18.785], [3.382, 4.377, 17.304], [1.334, 4.189, 15.95], [7.58, 3.81, 15.259], [8.48, 4.679, 16.157], [5.774, 9.187, 17.28], [0.096, 1.208, 17.073], [2.502, 6.573, 14.109], [4.746, 6.019, 13.292], [0.63, 7.977, 21.179], [2.734, 3.564, 16.209], [1.329, 9.486, 16.19], [2.434, 2.102, 16.786], [4.797, 8.036, 17.6], [3.334, 7.553, 11.867], [0.553, 0.819, 21.105], [5.558, 9.726, 15.872], [3.437, 3.462, 14.907], [3.764, 7.152, 13.342], [7.219, 8.645, 17.366], [9.419, 10.435, 15.346], [0.89, 8.494, 17.222], [4.607, 3.598, 12.848], [1.301, 1.616, 17.833]]}, "structure_after_r2SCAN": {"cell_angstrom": [10.5, 10.5, 30.0], "elements": "O O O Si O Si Si Si O O O O O O Si O Si Si O O O O O O Si O Si O O Si Si Si O Si O O O Si Si O O O O O O O O Si O O O Si O Si O O O O O O Si O Si O Si O Si O Si O Si O O O O O O O Hf O O O O O O Hf Hf Hf O Hf O Hf O O Hf O O O O O O O O O O Hf O O Hf O O O O Hf O Hf Hf O O O O Hf O Hf O O Hf O O O Hf Hf O O Hf Hf Hf Hf O Hf Hf O O Hf O O O O O O P P O O O O P O O O O O O O P O Nd P Nd P", "tags": "10100011111111100111100011000101010111110011101110101110000000100111000011211211212212221111122212121121122211221111222221211221111121222221222111111111111111111111111111", "positions_angstrom": [[5.932, 10.273, 12.388], [4.009, 0.845, 5.745], [1.272, 1.739, 12.089], [4.506, 9.771, 5.86], [3.148, 3.468, 6.213], [2.521, 4.906, 6.809], [3.528, 4.865, 9.701], [9.119, 2.981, 9.216], [3.456, 0.827, 12.983], [9.872, 5.912, 10.602], [9.347, 2.726, 12.518], [9.28, 9.658, 13.072], [4.895, 5.476, 10.302], [8.062, 7.664, 11.882], [6.74, 2.585, 15.53], [4.399, 2.02, 8.105], [7.486, 9.611, 6.052], [4.217, 1.878, 9.706], [5.667, 1.72, 14.664], [3.101, 0.843, 10.314], [7.927, 10.4, 10.908], [7.993, 0.663, 5.91], [10.472, 0.589, 6.295], [8.596, 8.468, 5.637], [6.336, 0.195, 10.896], [7.486, 6.096, 9.813], [9.773, 7.464, 6.193], [3.448, 8.718, 5.149], [9.188, 4.302, 8.323], [2.421, 0.638, 11.79], [3.411, 1.947, 6.808], [8.32, 6.254, 11.128], [0.634, 7.739, 5.304], [0.241, 2.878, 11.734], [2.069, 1.305, 7.466], [1.736, 9.658, 11.837], [1.046, 6.989, 12.19], [8.742, 9.16, 11.658], [0.812, 5.657, 11.203], [7.966, 3.083, 10.32], [2.666, 6.396, 6.101], [0.243, 10.16, 8.69], [9.721, 8.684, 10.429], [3.648, 3.328, 10.303], [2.151, 5.422, 10.377], [9.349, 5.873, 6.12], [5.667, 9.736, 9.805], [1.954, 8.16, 11.336], [1.524, 7.999, 9.773], [8.902, 1.745, 8.189], [5.632, 1.618, 10.458], [9.834, 4.478, 6.834], [6.043, 4.788, 7.96], [7.984, 3.404, 11.914], [10.514, 2.937, 10.128], [1.863, 9.152, 6.989], [10.144, 7.732, 7.77], [6.03, 9.548, 5.279], [9.42, 3.087, 6.029], [0.948, 4.583, 6.983], [9.185, 1.55, 6.588], [3.348, 5.159, 8.166], [6.082, 5.88, 9.033], [7.209, 9.273, 7.614], [2.166, 7.961, 5.875], [6.668, 2.853, 12.56], [0.11, 8.597, 9.101], [7.978, 5.025, 12.138], [1.078, 0.036, 7.35], [4.611, 9.432, 7.458], [5.838, 8.989, 8.412], [5.655, 7.423, 8.801], [0.817, 4.392, 12.272], [8.188, 6.013, 16.284], [1.81, 4.104, 23.99], [9.389, 3.881, 16.542], [3.252, 5.768, 19.137], [4.249, 0.595, 24.04], [9.154, 7.198, 17.612], [5.866, 4.055, 20.335], [1.845, 2.357, 22.034], [5.797, 10.296, 17.537], [1.809, 0.604, 23.987], [7.062, 7.598, 23.991], [10.437, 8.698, 16.934], [5.686, 4.098, 22.517], [0.438, 4.1, 22.515], [8.355, 5.847, 23.615], [8.982, 1.973, 19.047], [7.284, 2.406, 19.957], [3.921, 9.172, 19.264], [1.43, 5.93, 19.752], [5.823, 5.753, 18.303], [4.252, 4.097, 24.041], [5.686, 0.596, 22.518], [9.499, 0.6, 24.043], [1.156, 6.912, 15.824], [1.847, 9.348, 22.033], [4.244, 8.511, 13.908], [9.502, 4.099, 24.041], [10.507, 5.778, 18.308], [0.767, 3.984, 20.209], [9.818, 2.352, 22.225], [3.192, 0.61, 20.487], [5.885, 3.574, 16.473], [8.353, 9.346, 23.616], [9.823, 9.352, 22.227], [4.57, 2.346, 22.228], [4.469, 7.332, 18.682], [9.659, 5.32, 14.44], [7.096, 5.849, 22.032], [9.821, 5.849, 22.222], [2.106, 7.964, 17.948], [4.709, 0.68, 19.067], [8.323, 7.189, 19.292], [4.942, 3.925, 18.166], [8.352, 2.349, 23.618], [4.571, 9.346, 22.225], [7.098, 9.343, 22.034], [7.061, 4.101, 23.988], [1.811, 7.597, 23.984], [4.947, 10.506, 13.979], [1.847, 5.845, 22.029], [9.812, 3.65, 18.504], [3.623, 2.561, 18.988], [4.572, 5.846, 22.225], [0.435, 0.602, 22.518], [6.061, 0.715, 20.44], [5.592, 7.362, 20.324], [6.043, 2.224, 18.463], [1.12, 5.767, 14.246], [1.938, 2.111, 19.973], [9.503, 7.597, 24.037], [8.302, 4.332, 19.602], [0.438, 7.598, 22.513], [5.69, 7.596, 22.518], [3.102, 5.846, 23.613], [3.101, 2.348, 23.616], [4.251, 7.596, 24.041], [6.987, 5.879, 19.951], [3.103, 9.345, 23.615], [7.095, 2.347, 22.035], [7.058, 0.597, 23.988], [1.985, 9.509, 19.888], [1.076, 2.577, 17.976], [7.902, 1.576, 15.94], [2.136, 0.412, 17.998], [3.354, 4.29, 16.811], [1.482, 4.074, 15.19], [7.62, 3.93, 14.794], [8.693, 4.768, 15.509], [6.324, 9.13, 16.699], [0.353, 0.957, 16.163], [3.001, 6.3, 13.78], [5.298, 6.375, 12.927], [0.926, 7.743, 20.359], [2.87, 3.526, 15.604], [2.138, 9.261, 15.698], [2.636, 1.996, 16.075], [5.405, 7.934, 16.937], [3.472, 7.664, 11.7], [0.688, 0.54, 20.313], [6.389, 9.561, 15.224], [3.724, 3.538, 14.378], [4.075, 7.242, 13.126], [7.823, 8.804, 17.009], [8.994, 10.296, 15.274], [1.441, 8.298, 16.573], [4.931, 4.123, 12.523], [1.477, 1.394, 17.021]]}, "notes_on_the_results": {"known_limit": "Where our DFT code holds a lanthanide's 4f shell in the core, it uses pslibrary's PAW files with an added f projector. That projector was set by agreement with VASP, so a repeat in VASP isn't wholly independent. "}, "run_times": ["melt and quench of 2 cells with the learned potential PET-MAD, 64 runs (170 atoms): 2,519 to 5,143 s each on 4 vCPUs (AMD EPYC, Intel Xeon).", "r²SCAN relaxation in our DFT code, 127 runs (170 atoms): 147 to 1,183 s each on 16 vCPUs (AMD EPYC, Intel Xeon).", "HSE06 single point in our DFT code, 4 runs (170 atoms): 701 to 963 s each on 16 vCPUs (Intel Xeon).", "r²SCAN relaxation in our DFT code (170 atoms): 905 s on 16 vCPUs (Intel Xeon)."]}